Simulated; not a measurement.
{"formula": "SrGaSn", "space_group": "P6_3/mmc", "property": "plasma frequency and Fermi velocity", "method": {"name": "r²SCAN", "program": "The DFT code and BoltzTraP2 26.3.1", "known_error": "In our tests on 28 metals, its plasma frequencies missed the measured ones by 13% in the median and were mostly too high, most of all in the magnets Fe and FeSn, at 1.7 and 2.6 times the measured."}, "notes": ["BoltzTraP2 interpolated the bands from 340 irreducible k-points. The sums over the Fermi surface are at 300 K, without spin–orbit coupling. The plasma frequency is Drude's, unscreened. All electrons are taken to have one mean free path λ, which isn't calculated. Correlations that make electrons heavier are left out."], "values": {"plasma_frequency_eV": 1.78, "rms_fermi_velocity_1e5_m_per_s": 4.62, "resistivity_times_mean_free_path_1e-16_ohm_m2": 78.6, "lowest_plasma_frequency_eV": 1.61, "highest_plasma_frequency_eV": 2.08, "resistivity_times_mean_free_path_along_best_axis_1e-16_ohm_m2": 60.7, "resistivity_times_mean_free_path_along_worst_axis_1e-16_ohm_m2": 92.2}, "structure": {"cell": {"a": 4.56, "c": 18.935}, "sites": [["Sr", "2a", 0, 0, 0], ["Sr", "2b", 0, 0, 0.25], ["Ga", "4f", "1/3", "2/3", 0.1607], ["Sn", "4f", "1/3", "2/3", 0.6164]], "relaxed_in": "r²SCAN", "starting_structure": "a measured one from the Crystallography Open Database"}, "ground_state": {"method": "r²SCAN", "program": "dft", "energy_above_hull_meV_per_atom": 0, "magnetic_order": "none"}, "notes_on_the_results": {"notes": ["The plasma frequency is 1.61 eV in the ab plane and 2.08 along c, with a root mean square of 1.78.", "The resistivity times λ is 92.2 × 10⁻¹⁶ Ω m² in the ab plane and 60.7 along c, with a harmonic mean of 78.6."]}, "run_times": {"this_property": ["r²SCAN single point with band energies (12 atoms, 243 k-points, bands at 28 k-points): 17 s on 4 vCPUs (AMD EPYC).", "r²SCAN single point with band energies, 6 runs (12 atoms, 243 k-points): from 22 s (bands at 340 k-points) to 39 s (bands at 320 k-points) on 16 vCPUs, summing to 3.0 min.", "BoltzTraP2, band interpolation and Boltzmann transport, 4 runs (12 atoms): from 2 s (6 bands, 28 irreducible k-points) to 4 s (6 bands, 340 irreducible k-points) on 4 vCPUs (Intel Xeon), summing to 12 s.", "Together these used 50 vCPU-minutes."]}}